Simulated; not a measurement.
{"formula": "Ba2OSe", "space_group": "Cmc2_1", "property": "orbital make-up of the electronic states", "method": {"name": "r²SCAN+rVV10, with Löwdin's projections of the states", "program": "our DFT code", "known_error": "In our tests on 61 crystals, our DFT code and VASP agreed within 0.05 eV on a centre and 1 point on a share nine times in ten, but another choice of orbitals often changes a share by 10 to 60% of itself, and typically moves a centre by 0.1 eV, or by 0.3 for an early metal's d and 0.7 for a metal's p."}, "notes": ["Our DFT code projects the states on free atoms' orbitals, made orthogonal by Löwdin's method, and our own script averages over energy, so counts and shares are approximate.", "A shell's centre is the mean energy of the middle 80% of its filled states, over all its element's atoms, and its marks are the means around their 10% and 90% points. Its count includes its share of the bonds, so a formally empty shell has one too.", "What a shell has below the lowest energy that is counted, as in the 2s bands of N, O and F, is left out, so its count can be short.", "Energies are from the valence-band top, and states are counted down to −12 eV, or −17 for Ba 5p. A shell may have gaps between its marks, so its centre is a mean and needn't be a level. Weight in a distant band can pull a mark far out, and the centre too.", "The shares of the highest filled and the lowest empty state are means over any states that are degenerate with them. Those within 0.3 eV can differ, since a flatter band nearby can outweigh that state.", "The empty d shell of Ba is projected on for the shares, and not for the counts.", "The d shell of Ba is wide enough to take in part of the neighbours' states, so its weight in the filled states can be too high.", "These states are calculated without spin–orbit coupling, which would split Ba 5p and Se 4p.", "The remaining notes are on the crystal's structure and ground state.", "The gap in r²SCAN+rVV10 is typically 20 to 30% too narrow, by our tests."], "caution": "Some of these results are doubtful; see the notes after them.", "values": {"filled_shells": {"Ba 5p": {"electrons_per_atom": 6.0, "centre_eV": -11.38, "lower_mark_eV": -12.1, "upper_mark_eV": -10.5}, "O 2p": {"electrons_per_atom": 5.4, "centre_eV": -0.98, "lower_mark_eV": -1.6, "upper_mark_eV": -0.4}, "Se 4p": {"electrons_per_atom": 5.4, "centre_eV": -0.67, "lower_mark_eV": -1.4, "upper_mark_eV": -0.2}}, "shares_within_0.3_eV_of_the_valence_band_top_percent": {"Se 4p": 61, "O 2p": 25, "Ba 5d": 10, "the rest": 5}, "shares_within_0.3_eV_of_the_conduction_band_bottom_percent": {"Ba 5d": 27, "Se 4p": 11, "O 2p": 2, "the rest": 60}, "shares_of_the_highest_filled_state_percent": {"Se 4p": 71, "O 2p": 20, "Ba 5d": 5, "the rest": 4}, "shares_of_the_lowest_empty_state_percent": {"Ba 5d": 19, "Se 4p": 8, "the rest": 73}}, "structure": {"cell": {"a": 4.408, "b": 16.903, "c": 6.823}, "sites": [["Ba", "4a", 0, 0.057, 0], ["Ba", "4a", 0, 0.3303, 0.0849], ["O", "4a", 0, 0.0808, 0.6406], ["Se", "4a", 0, 0.3194, 0.6038]], "relaxed_in": "r²SCAN+rVV10", "starting_structure": "a calculated one from the Open Quantum Materials Database"}, "ground_state": {"method": "r²SCAN+rVV10", "program": "our DFT code", "energy_above_hull_meV_per_atom": 142, "magnetic_order": "none"}, "notes_on_the_results": {"notes": ["The highest energy at which Ba 5p holds most of the states is −10.53 eV, and the next band begins 0.30 eV above that.", "The rest of the states lies in shells that aren't named, such as most elements' outer s, or in no orbital, as between the atoms. At the conduction-band bottom it is so large that the named shells are a poor description. Most metals' empty p shells aren't projected on, so their neighbours' counts and shares take in part of that weight.", "The remaining notes are on the crystal's structure and ground state.", "Another structure of this formula, one built by analogy with a form of Ba₂OTe, in space group P4/nmm, lies 114 meV per atom below the crystal."]}, "run_times": {"this_property": ["Our DFT code, r²SCAN+rVV10 single point with density of states, 2 runs (8 atoms, 144 k-points, 1,352-point k-mesh for the density of states): 33 to 39 s each on 16 vCPUs (AMD EPYC).", "Of these, the runs added for the analysis of the shells (methods run: r²SCAN+rVV10) used 8.8 vCPU-minutes.", "Of these, the runs added for the analysis of the band edges (methods run: r²SCAN+rVV10) used 10 vCPU-minutes.", "A calculation may also rest on runs that weren't added for it."]}}